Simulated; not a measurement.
{"formula": "Y5Au2In", "space_group": "I4/mcm", "property": "Mössbauer parameters", "of": {"nucleus": "197Au"}, "method": {"name": "r²SCAN", "program": "dft", "known_error": "Those of linear gold(I) were 11 to 38% too small, and those of square-planar gold(III) up to 1.9 mm/s off, most of all where the measured one is near zero. These runs use the DFT code's usual PAW data, as the ground state did."}, "notes": ["The hyperfine field rests on the calculated magnetic order, leaves out its orbital and dipolar parts, which can be as large, and isn't given as a value. It has hardly been tested at this nucleus, and may be several times off.", "Spin–orbit coupling is left out, which can move the gradients at and beside Au and In. In our tests it moved some heavy elements' by next to nothing, and Bi's in Bi₂Se₃ by over half.", "The gradients are those of the magnetic state, whose order, uneven filling of the orbitals or slight distortion can give a site a gradient or an asymmetry that the structure's symmetry forbids.", "The line was fitted to shifts from −1.47 to +2.45 mm/s, so one outside that range may be further off."], "caution": "The crystal's structure or ground state is in some doubt; see the notes after the results.", "values": {"sites": {"Au": {"isomer_shift_mm_per_s": null, "quadrupole_splitting_mm_per_s": 2.01, "Vzz_1e21_V_per_m2": 18.9, "asymmetry": 0.13, "Vzz_axis": "along c", "contact_hyperfine_field_T": null}}}, "structure": {"cell": {"a": 8.054, "c": 13.293}, "sites": [["Y", "4c", 0, 0, 0], ["Y", "16l", 0.16, 0.66, 0.1407], ["Au", "8h", 0.3661, 0.8661, 0], ["In", "4a", 0, 0, 0.25]], "relaxed_in": "r²SCAN", "starting_structure": "a calculated one from the Alexandria database"}, "ground_state": {"method": "r²SCAN", "program": "dft", "energy_above_hull_meV_per_atom": 27, "magnetic_order": "ferromagnetic", "kind_of_order_is_decided_in_this_method": false}, "notes_on_the_results": {"notes": ["The parameters are for atoms at rest. Velocities are for the γ ray of 77.3 keV. The splitting has the sign of eQVzz, for the ground level's tabulated quadrupole moment Q of +547 mb (Stone, IAEA, INDC(NDS)-0833, 2021).", "At Au the isomer shift comes out as +6.75 mm/s.", "At Au the calculation gives a contact hyperfine field of +10.0 T, counted as positive along the crystal's net spin moment.", "By Löwdin's projections in the DFT code, Au's d orbitals hold 9.52 electrons, and dxy + dx²−y² − (dxz + dyz)/2 − dz² is −0.02, with z along the axis of Vzz. These counts move charge from anions to cations, so they compare only between sites with like neighbours, and to about 0.03 electron. A positive imbalance makes Vzz more positive, but uneven p orbitals, which aren't counted, often outweigh it.", "The isomer shift is against a source in Pt, from the density at the nucleus by a straight line that is fitted to the measured shifts of 12 sites. It misses those by nearly a fifth of their range, so the shift isn't given as a value.", "The remaining notes are on the crystal's structure and ground state.", "The magnetic order is undecided, since a rougher run with opposed spins, which are slight within the atomic spheres, ended near or below parallel spins and wasn't followed up. DFT often gives a metal weak moments that the real one lacks, so this one's may not be real."]}, "run_times": {"this_property": ["r²SCAN single point with electric field gradients (16 atoms, 432 k-points, spin-polarised): 5.5 min on 16 vCPUs (Intel Xeon).", "r²SCAN single point with electric field gradients on a coarser k-mesh as a check (16 atoms, 200 k-points, spin-polarised): 7.2 min on 4 vCPUs (Intel Xeon).", "r²SCAN single point, 2 runs (16 atoms, 200 k-points, spin-polarised): 78 to 80 s each on 16 vCPUs (Intel Xeon).", "Together these used 2.6 vCPU-hours."]}}